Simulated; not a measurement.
{"formula": "AgBiO3", "space_group": "R-3", "property": "Seebeck coefficient against doping and temperature", "of": {"carriers": "electrons"}, "method": {"name": "Boltzmann equation at a constant relaxation time, on HSE06's bands with spin–orbit coupling, as our own script fitted them to its levels and r²SCAN's", "program": "The DFT code and BoltzTraP2 26.3.1", "known_error": "In our tests on five undoped semimetals at 300 K, it had the wrong sign in two, and missed the measured coefficients by 8 to 79 μV/K, while it gave another, Fe₂VAl, a false gap of about 1 eV. In later tests with the DFT code on ScAs and WSi₂, whose bands overlap by over 1 eV, it had the right signs, and missed their small coefficients by up to 7 μV/K. In our tests on 16 doped crystals with gaps under 1 eV in r²SCAN, it missed 66 measured coefficients by 20 μV/K in the median, and nine in ten by under 70."}, "notes": ["BoltzTraP2 interpolated the bands from 309 k-points that symmetry leaves distinct, and misses further points near the edges by about 3 meV.", "Each mass is that of one parabolic band with as many electrons and the same conductivity or Seebeck coefficient. Those are of the electrons alone, and count the undoped crystal's own among them.", "The values without an axis are for grains of all orientations side by side.", "While one sign of carrier conducts, the coefficient depends on how the relaxation time changes with energy, and not on its length. The second set of values has scattering in proportion to the density of states, which in doped crystals missed measurements by more, nearly always falling short, and sometimes had the wrong sign. Among undoped semimetals it had the measured sign in CoSi, NbP, NbAs, TaAs and ScAs, but on r²SCAN's bands not in Fe₂VAl.", "Doping only moves the Fermi level in the static crystal's bands, which is crude at 10²¹ per cm³. Phonon drag and polarons are left out, and whether the crystal can be so doped or so heated isn't calculated.", "The remaining notes are on the crystal's structure and ground state.", "r²SCAN puts Cu's and Ag's filled d levels too high, so such a compound's gap is typically 0.8 to 1.5 eV too narrow, and can close."], "caution": "Some of these results are doubtful; see the notes after them.", "structure": {"cell": {"a": 5.682, "c": 15.803}, "sites": [["Ag", "6c", 0, 0, 0.1319], ["Bi", "6c", 0, 0, 0.3425], ["O", "18f", 0.015, 0.3862, 0.925]], "relaxed_in": "r²SCAN", "starting_structure": "a measured one from the Crystallography Open Database"}, "values": {"net_doping_per_cm3": [1e+18, 1e+19, 1e+20, 1e+21], "seebeck_coefficient_microvolt_per_K": {"300 K": [-42, -49, -27, null], "600 K": [-54, -55, -53, null], "900 K": [-65, -65, -67, null]}, "seebeck_coefficient_with_scattering_by_density_of_states_microvolt_per_K": {"300 K": [-39, -33, -7, null], "600 K": [-31, -29, -15, null], "900 K": [-31, -30, -24, null]}, "seebeck_coefficient_by_axis_microvolt_per_K": {"a": {"300 K": [-54, -56, -27, null], "600 K": [-61, -61, -53, null], "900 K": [-71, -71, -69, null]}, "c": {"300 K": [-13, -32, -29, null], "600 K": [-35, -40, -54, null], "900 K": [-50, -51, -62, null]}}, "conductivity_over_relaxation_time_1e18_per_ohm_m_s": {"300 K": [2.7, 3.0, 11, null], "600 K": [6.2, 6.4, 11, null], "900 K": [10, 10, 13, null]}, "conductivity_over_relaxation_time_by_axis_1e18_per_ohm_m_s": {"a": {"300 K": [2.9, 3.2, 12, null], "600 K": [6.6, 6.8, 12, null], "900 K": [11, 11, 14, null]}, "c": {"300 K": [2.3, 2.5, 9.4, null], "600 K": [5.3, 5.5, 9.5, null], "900 K": [8.8, 9.0, 11, null]}}, "undoped_seebeck_coefficient_microvolt_per_K": {"300 K": -41, "600 K": -53, "900 K": -65}, "undoped_seebeck_coefficient_with_scattering_by_density_of_states_microvolt_per_K": {"300 K": -40, "600 K": -31, "900 K": -31}, "undoped_seebeck_coefficient_by_axis_microvolt_per_K": {"a": {"300 K": -54, "600 K": -61, "900 K": -71}, "c": {"300 K": -10, "600 K": -34, "900 K": -49}}, "undoped_conductivity_over_relaxation_time_1e18_per_ohm_m_s": {"300 K": 2.7, "600 K": 6.1, "900 K": 10}, "undoped_conductivity_over_relaxation_time_by_axis_1e18_per_ohm_m_s": {"a": {"300 K": 2.8, "600 K": 6.6, "900 K": 11}, "c": {"300 K": 2.3, "600 K": 5.3, "900 K": 8.8}}, "undoped_carriers_of_each_sign_per_cm3": {"300 K": 1.6e+19, "600 K": 4.6e+19, "900 K": 9e+19}, "fermi_level_above_the_conduction_band_bottom_eV": {"300 K": [0.14, 0.15, 0.4, null], "600 K": [0.25, 0.26, 0.39, null], "900 K": [0.35, 0.35, 0.43, null]}, "conductivity_mass_in_electron_masses": {"300 K": [0.18, 0.18, 0.26, null], "600 K": [0.22, 0.22, 0.26, null], "900 K": [0.26, 0.26, 0.28, null]}, "seebeck_mass_in_electron_masses": {"300 K": [0.16, 0.16, 0.2, null], "600 K": [0.17, 0.17, 0.2, null], "900 K": [0.2, 0.2, 0.22, null]}, "highest_power_factor_over_relaxation_time_1e10_W_per_m_K2_s": {"300 K": 0.96, "600 K": 3.2, "900 K": 6.4}, "doping_at_that_power_factor_per_cm3": {"300 K": 3e+19, "600 K": 2e+20, "900 K": 2e+20}, "seebeck_coefficient_at_that_power_factor_microvolt_per_K": {"300 K": -47, "600 K": -45, "900 K": -62}, "overlap_of_these_bands_eV": 0.01}, "ground_state": {"method": "r²SCAN", "program": "dft", "energy_above_hull_meV_per_atom": 61, "magnetic_order": "none"}, "notes_on_the_results": {"notes": ["The bands are r²SCAN's, corrected by a fit to HSE06's own levels at 55 k-points. Near the edges the fit misses a point that is left out of it by about 16 meV, on average.", "The bands have an overlap of 0.01 eV, against an overlap of 0.05 eV in r²SCAN with spin–orbit coupling. A narrow gap or an overlap can change much with the method, and these results with it. HSE06 was made self-consistent on a thin k-mesh, which can widen a narrow gap by about 0.05 eV.", "Within 0.3 eV of their bottom, the conduction bands have minima at Γ (one valley). Near the valence band's top the fit misses one of HSE06's own levels by 46 meV.", "If the real crystal has a gap, even HSE06 may leave it too narrow or closed, since the structure was relaxed without one, which can move the bonds that set it.", "The undoped crystal's own electrons and holes change the coefficient by 10 μV/K or more up to 10¹⁹ per cm³ at 300 K, up to 10¹⁹ at 600 K and up to 10²⁰ at 900 K, and the second set's often at heavier doping and lower temperature too. Those values hang on the overlap, and on giving electrons and holes the same relaxation time.", "The undoped values hang on the overlap, and the coefficient above all on the assumption that electrons and holes have the same relaxation time.", "A null Seebeck coefficient at one doping is where the Fermi level would lie over 0.5 eV beyond the overlap, which wasn't calculated.", "The highest power factor is sought among the dopings of 10¹⁷ to 10²¹ per cm³ that give the coefficient the carriers' own sign, and leave the Fermi level within 0.5 eV of the overlap. At 600 and 900 K it is still rising at one of those limits. At 300, 600 and 900 K its coefficient is under 100 μV/K in size, so the carriers' own conduction of heat would leave a poor thermoelectric."]}, "run_times": {"this_property": ["r²SCAN+SOC single point with band energies, 8 runs (10 atoms, 432 k-points): from 15 s (bands at 13 k-points) to 31 s (bands at 103 k-points) on 16 vCPUs, summing to 3.0 min.", "Gaussian-process model of a hybrid's correction to the bands, 4 runs: 2 to 3 s each on 4 vCPUs (Intel Xeon), summing to 9 s.", "HSE06+SOC single point with band energies, 3 runs (10 atoms, 3×3×3 k-mesh, light settings): from 4.9 min (bands at 15 k-points) to 5.2 min (bands at 19 k-points) on 16 vCPUs (AMD EPYC), summing to 15 min.", "BoltzTraP2, band interpolation and Boltzmann transport (10 atoms, 7 bands, 309 irreducible k-points): 28 s on 4 vCPUs (Intel Xeon).", "BoltzTraP2, band interpolation and search for valleys (10 atoms, 7 bands, 309 irreducible k-points): 20 s on 4 vCPUs (Intel Xeon).", "Together these used 4.9 vCPU-hours."]}}